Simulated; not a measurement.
{"formula": "Cs2RbNpBr6", "space_group": "P2_1/c", "property": "electric field gradients and quadrupole couplings", "method": {"name": "r²SCAN+U (U = 1 eV on Np)", "program": "dft", "known_error": "In our tests on 74 crystals, none a known magnet or with a U, 83 quadrupole couplings lay typically 10% from the measured ones, but small ones can be far off, and in four salts with nearly degenerate d orbitals Fe's Mössbauer splittings were mostly 1.6 to 3 times too large."}, "notes": ["The gradients are for atoms at rest. Vzz is the tensor's principal value of largest size. A coupling is the size of eQVzz/h, for the isotope's tabulated quadrupole moment Q (Stone, IAEA, INDC(NDS)-0833, 2021). A site's number counts its element's sites in the structure's order.", "Spin–orbit coupling is left out, which can move the gradients at and beside Np. In our tests it moved some heavy elements' by next to nothing, and Bi's in Bi₂Se₃ by over half.", "The gradients are those of the magnetic state, whose order, uneven filling of the orbitals or slight distortion can give a site a gradient or an asymmetry that the structure's symmetry forbids. Where it makes a site's atoms differ, the largest is given. An NQR line leaves out the hyperfine field of that order, which would split it.", "The remaining notes are on the crystal's structure and ground state.", "The ground state's moments on neptunium are the spins alone, without the orbital moments that spin–orbit coupling brings. The real moments on neptunium, and their order, may be quite different, or they may vanish.", "With spin–orbit coupling a gap in r²SCAN+U is usually too narrow, so it needn't be nearer the real one than the gap without.", "r²SCAN+U can choose the wrong magnetic order, or give one to a crystal that really has none."], "caution": "The crystal's structure or ground state is in some doubt; see the notes after the results.", "structure": {"cell": {"a": 8.236, "b": 8.867, "c": 14.587, "beta": 124.78}, "sites": [["Cs", "4e", 0.2777, 0.0734, 0.7512], ["Rb", "2a", 0, 0, 0], ["Np", "2d", 0.5, 0, 0.5], ["Br", "4e", 0.1692, 0.0341, 0.2686], ["Br", "4e", 0.2617, 0.6795, 0.0485], ["Br", "4e", 0.3802, 0.2211, 0.052]], "relaxed_in": "r²SCAN+U (U = 1 eV on Np)", "starting_structure": "a calculated one from the Alexandria database"}, "values": {"sites": {"Cs": {"Vzz_1e21_V_per_m2": -2.73, "asymmetry": 0.31, "isotope": "133Cs", "quadrupole_coupling_size_MHz": 0.226, "highest_NQR_line_MHz": 0.048}, "Rb": {"Vzz_1e21_V_per_m2": 0.86, "asymmetry": 0.47, "isotope": "87Rb", "quadrupole_coupling_size_MHz": 2.76, "highest_NQR_line_MHz": 1.43}, "Np": {"Vzz_1e21_V_per_m2": null}, "Br1": {"Vzz_1e21_V_per_m2": 7.03, "asymmetry": 0.31, "Vzz_axis": "towards a neighbouring Np", "isotope": "79Br", "quadrupole_coupling_size_MHz": 52.5, "highest_NQR_line_MHz": 26.6}, "Br2": {"Vzz_1e21_V_per_m2": 6.61, "asymmetry": 0.3, "Vzz_axis": "towards a neighbouring Np", "isotope": "79Br", "quadrupole_coupling_size_MHz": 49.3, "highest_NQR_line_MHz": 25.0}, "Br3": {"Vzz_1e21_V_per_m2": 7.43, "asymmetry": 0.44, "Vzz_axis": "towards a neighbouring Np", "isotope": "79Br", "quadrupole_coupling_size_MHz": 55.4, "highest_NQR_line_MHz": 28.6}}}, "ground_state": {"method": "r²SCAN+U", "program": "dft", "energy_above_hull_meV_per_atom": 10, "magnetic_order": "ferromagnetic", "kind_of_order_is_decided_in_this_method": false}, "notes_on_the_results": {"notes": ["In 10²¹ V/m², Vzz comes out as −7.57 (asymmetry 0.36) at Np. That isn't given as a value, since the f shell may be partly filled, and this calculation can't be relied on for which of its orbitals are filled.", "By Löwdin's projections, Br1's p orbital along the axis of Vzz holds 1.77 electrons, and the two across it 1.85 each on average; Br2's p orbital along the axis of Vzz holds 1.78 electrons, and the two across it 1.85 each on average; Br3's p orbital along the axis of Vzz holds 1.77 electrons, and the two across it 1.86 each on average. These counts move charge from anions to cations, so they compare only between sites with like neighbours, and to about 0.03 electron. In our tests an imbalance of under 0.2 electron followed the gradient poorly.", "The remaining notes are on the crystal's structure and ground state.", "The magnetic order is undecided, since the lowest states are too close to rank with confidence. The spins lie 8.2 Å or more apart and hardly couple, so they would be paramagnetic at all but the lowest temperatures.", "The electrons with a U may settle in several states, and this is the lowest that a search found in this cell."]}, "run_times": {"this_property": ["r²SCAN+U single point with electric field gradients (20 atoms, 72 k-points, spin-polarised): 90 s on 16 vCPUs (Intel Xeon).", "r²SCAN+U single point (20 atoms, 72 k-points, spin-polarised): 2.4 min on 16 vCPUs (Intel Xeon).", "Together these used 62 vCPU-minutes."]}}